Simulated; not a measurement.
{"material": "Cu₃Se₂ on InGaP₂(001)", "family": "metallic compounds on III–V and II–VI semiconductors", "design": {"semiconductor": "InGaP2", "face": "(001)", "contact": "Cu3Se2"}, "name": "Cu₃Se₂ on InGaP₂(001)", "semiconductor": "InGaP2", "semiconductor_face": "(001)", "contact": "Cu3Se2", "contact_structure": "relaxed from COD 9009856", "contact_space_group": "P-42_1m", "spin": "none, so any magnetic order is left out", "terminating_element": null, "segregated_element": null, "method": "Periodic cells of alternating semiconductor and contact, each with two interfaces and its own orientation of the contact, which takes the strain. The learned potential PET-MAD chose each cell's endings and arrangement. Our DFT code then relaxed all but the semiconductor's middle in r²SCAN (PAW, 480 eV). A barrier joins r²SCAN's Fermi level to the bulk's HSE06 band edges through the electrostatic potential in that middle, with spin–orbit coupling in the valence edge. It and the interface energy are means of the cell's two interfaces. The interface energy is against the bulk semiconductor and the strained contact, whose strain energy is the learned potential's, at the chemical potentials given, which are in the middle of any range that is left free, and against the pure element for any added atoms. That with no reservoir has each cell at the potentials that favour it least, of those that the two crystals allow with the difference between the two mixed elements held as given. A relaxation has settled once its forces are under 0.12 eV/Å and the next step promises under 0.03 eV, or once they are under 0.35 eV/Å and two steps have gained under 0.03 eV.", "check_against_measurements": {"summary": "This method failed its comparison with measurements on such contacts. Against 47 published barriers of cleanly laid contacts on III–V crystals, nearly all pure metals and two on an antimony-covered face, it was 0.30 eV off (root mean square), and 0.19 eV too low on average. The difference between two contacts on one crystal was 0.22 eV off, which is worse than the 0.17 eV of predicting none, though the difference between two semiconductors under one metal did beat that. These compounds, the ordered alloys and interface energies are unchecked. So these values are this method's, and aren't known to be a real contact's.", "properties": {}}, "notes": ["every interface is clean and at 0 K; the search lets the outer 3 to 4 Å of each crystal mix, which for a reactive metal can take up most or all of the contact, as that may be only 11 Å thick", "the search is short and can miss the lowest arrangement, and the barriers have no image lowering or band bending", "the k-mesh is shifted to leave out the zone's centre, so states at a band's very edge aren't sampled; a negative barrier means that the Fermi level lies in the band, and its size is rough", "VASP supplied the band edges' small steps from the k-mesh to the true extrema, and the spin–orbit shift", "the two mixed elements' chemical potentials differ as the energies of formation of InP and GaP do, or as nearly as the contact allows", "InGaP₂ is an ordered crystal, which stands for the alloy with equal parts"], "caution": "Some of these results are doubtful; see the notes after them.", "electron_barrier_eV": 1.03, "hole_barrier_eV": 0.71, "hse06_band_gap_eV": 1.73, "interface_energy_J_per_m2": 0.25, "interface_energy_with_no_reservoir_J_per_m2": 0.54, "values_are": "means over the cells", "cells_without_a_result": 0, "barrier_standard_error_eV": 0.12, "barrier_standard_error_is": "from the difference between a cell's two interfaces", "chemical_potentials_against_the_elements_eV": {"In": -0.35, "Ga": -0.64, "P": -0.35, "Cu": -0.16, "Se": -0.24}, "cells": [{"contact_face": "(001)", "contact_strains_percent": [0.0, 0.0], "area_angstrom2": 80.1, "formula": "Cu41Ga20In25P40Se32", "electron_barrier_eV": 1.13, "hole_barrier_eV": 0.61, "interface_energy_J_per_m2": 0.22, "rough_electron_barriers_at_the_semiconductors_upper_and_lower_faces_from_the_field_in_its_middle_eV": [0.93, 1.32], "k_mesh": [4, 4, 1], "largest_force_eV_per_angstrom": 0.045, "relaxation_settled": true, "thickest_mixed_layer_angstrom": 0.0, "contact_atoms": 73, "contact_atoms_over_3.6_angstrom_from_the_semiconductors": 62, "structure_from_the_learned_potential": {"lattice_angstrom": [[4.002, 8.004, 0.0], [-8.004, 4.002, 0.0], [-2.686, -3.309, 42.221]], "species": ["Cu", "Cu", "Cu", "Cu", "Cu", "Cu", "Se", "Se", "Se", "Cu", "Se", "Cu", "Cu", "Cu", "Se", "Se", "Se", "Se", "In", "In", "In", "In", "In", "P", "P", "P", "P", "P", "Ga", "Ga", "Ga", "Ga", "Ga", "P", "P", "P", "P", "P", "In", "In", "In", "In", "In", "P", "P", "P", "P", "P", "Ga", "Ga", "Ga", "Ga", "Ga", "P", "P", "P", "P", "P", "In", "In", "In", "In", "In", "P", "P", "P", "P", "P", "Ga", "Ga", "Ga", "Ga", "Ga", "P", "P", "P", "P", "P", "In", "In", "In", "In", "In", "P", "P", "P", "P", "P", "Ga", "Ga", "Ga", "Ga", "Ga", "P", "P", "P", "P", "P", "In", "In", "In", "In", "In", "Se", "Se", "Se", "Se", "Cu", "Cu", "Cu", "Se", "Se", "Cu", "Cu", "Se", "Cu", "Se", "Cu", "Cu", "Cu", "Cu", "Cu", "Cu", "Cu", "Cu", "Cu", "Se", "Se", "Se", "Se", "Se", "Se", "Se", "Se", "Cu", "Cu", "Cu", "Cu", "Cu", "Cu", "Cu", "Cu", "Cu", "Cu", "Cu", "Cu", "Se", "Se", "Se", "Se", "Se", "Se", "Se", "Se", "Cu", "Cu", "Cu", "Cu"], "cartesian_positions_angstrom": [[-0.216, 3.038, -15.332], [-4.235, 5.039, -15.305], [1.815, 7.008, -15.24], [-2.218, 9.03, -15.156], [-0.485, 5.518, -14.659], [-6.524, 3.553, -14.587], [-0.234, 7.866, -14.191], [-6.384, 5.873, -14.132], [-4.246, 10.017, -13.985], [-2.476, 6.768, -13.903], [-2.314, 4.242, -13.82], [-4.331, 5.344, -12.863], [-7.845, 3.923, -12.466], [-4.207, 8.061, -12.43], [2.065, 8.343, -11.477], [-2.126, 7.598, -11.444], [1.64, 4.116, -11.446], [-5.723, 3.986, -11.359], [-1.953, 2.485, -9.922], [1.961, 6.217, -9.9], [-2.031, 5.396, -9.896], [-1.946, 9.803, -9.833], [-6.012, 6.113, -9.778], [-4.012, 10.012, -8.373], [-0.039, 6.019, -8.35], [-3.94, 1.982, -8.33], [-3.972, 5.988, -8.31], [-0.028, 2.035, -8.292], [-4.053, 3.992, -7.016], [-3.981, 8.006, -7.04], [-0.004, 0.01, -7.042], [0.042, 4.035, -7.011], [0.004, 7.994, -7.034], [-6.031, 3.997, -5.698], [2.034, 4.006, -5.703], [2.003, 7.994, -5.715], [-2.005, 4.004, -5.724], [-1.991, 8.012, -5.711], [-2.001, 10.005, -4.164], [-6.003, 6.003, -4.164], [2.001, 6.003, -4.164], [-2.001, 2.001, -4.164], [-2.001, 6.003, -4.164], [0.0, 10.005, -2.616], [-4.002, 6.003, -2.616], [-4.002, 10.005, -2.616], [0.0, 2.001, -2.616], [0.0, 6.003, -2.616], [-4.002, 4.002, -1.308], [-4.002, 8.004, -1.308], [0.0, 0.0, -1.308], [0.0, 4.002, -1.308], [0.0, 8.004, -1.308], [-6.003, 4.002, 0.0], [2.001, 4.002, 0.0], [2.001, 8.004, 0.0], [-2.001, 4.002, 0.0], [-2.001, 8.004, 0.0], [-2.001, 10.005, 1.549], [-6.003, 6.003, 1.549], [2.001, 6.003, 1.549], [-2.001, 2.001, 1.549], [-2.001, 6.003, 1.549], [0.0, 10.005, 3.098], [-4.002, 6.003, 3.098], [-4.002, 10.005, 3.098], [0.0, 2.001, 3.098], [0.0, 6.003, 3.098], [-4.002, 4.002, 4.406], [-4.002, 8.004, 4.406], [0.0, 0.0, 4.406], [0.0, 4.002, 4.406], [0.0, 8.004, 4.406], [-6.002, 4.0, 5.7], [2.001, 3.995, 5.716], [1.999, 7.992, 5.71], [-1.998, 4.01, 5.714], [-1.999, 7.994, 5.718], [-1.993, 1.997, 7.249], [-2.0, 10.01, 7.255], [-5.998, 5.99, 7.262], [1.977, 5.996, 7.274], [-1.999, 6.002, 7.289], [-4.003, 10.01, 8.795], [-3.992, 2.023, 8.79], [0.001, 1.966, 8.803], [-4.015, 5.99, 8.829], [-0.005, 5.987, 8.848], [-4.017, 8.02, 10.1], [0.004, 8.05, 10.105], [-0.004, 3.936, 10.132], [-4.011, 11.985, 10.133], [-3.973, 3.99, 10.151], [-2.014, 7.946, 11.374], [1.997, 4.058, 11.421], [1.989, 7.972, 11.436], [-5.994, 3.968, 11.437], [-1.976, 3.982, 11.488], [-5.791, 6.029, 12.873], [-2.124, 9.922, 12.91], [-1.983, 1.948, 13.018], [-1.589, 6.017, 13.005], [1.436, 6.019, 13.005], [-3.763, 5.726, 14.474], [-4.278, 10.073, 14.456], [0.193, 2.334, 14.541], [-0.131, 9.446, 14.629], [-0.083, 7.09, 15.026], [-3.929, 7.918, 15.225], [-7.608, 4.138, 15.36], [0.193, 5.535, 16.776], [-5.879, 3.78, 17.063], [-0.364, 9.696, 17.107], [0.608, 2.1, 17.073], [-1.831, 1.571, 17.301], [1.333, 7.364, 17.866], [-3.467, 7.599, 17.486], [-1.143, 7.196, 17.785], [-4.171, 11.833, 17.806], [-4.892, 5.738, 18.254], [-0.975, 3.839, 18.296], [-2.84, 9.781, 18.406], [0.871, 5.336, 19.322], [-5.055, 3.366, 19.416], [-2.78, 2.219, 19.433], [-4.776, 8.146, 19.437], [-0.826, 8.88, 19.515], [1.129, 2.904, 19.317], [2.985, 6.529, 19.571], [-2.974, 4.636, 19.409], [-0.093, 5.832, 21.496], [-6.094, 3.836, 21.525], [-1.783, 1.672, 21.523], [-3.785, 7.657, 21.563], [-1.38, 7.882, 21.713], [0.647, 1.932, 21.522], [3.483, 7.608, 21.652], [-2.535, 5.548, 21.566], [1.036, 7.751, 22.677], [-4.954, 5.742, 22.644], [-2.931, 9.754, 22.693], [-0.932, 3.758, 22.626], [0.85, 5.365, 23.746], [-5.095, 3.34, 23.717], [-2.782, 2.17, 23.691], [-4.794, 8.173, 23.72], [-0.864, 8.915, 23.865], [1.126, 2.92, 23.753], [2.973, 6.591, 23.795], [-3.003, 4.6, 23.769], [-0.05, 5.824, 25.937], [-6.074, 3.844, 25.871], [-1.749, 1.625, 25.784], [-3.764, 7.651, 25.823], [-1.312, 7.943, 26.096], [0.679, 1.916, 25.9], [3.528, 7.546, 25.927], [-2.466, 5.583, 25.9]]}, "structure_relaxed_in_r2scan": {"lattice_angstrom": [[4.002, 8.004, 0.0], [-8.004, 4.002, 0.0], [-2.638, -3.308, 42.233]], "species": ["Cu", "Cu", "Cu", "Cu", "Cu", "Cu", "Se", "Se", "Se", "Cu", "Se", "Cu", "Cu", "Cu", "Se", "Se", "Se", "Se", "In", "In", "In", "In", "In", "P", "P", "P", "P", "P", "Ga", "Ga", "Ga", "Ga", "Ga", "P", "P", "P", "P", "P", "In", "In", "In", "In", "In", "P", "P", "P", "P", "P", "Ga", "Ga", "Ga", "Ga", "Ga", "P", "P", "P", "P", "P", "In", "In", "In", "In", "In", "P", "P", "P", "P", "P", "Ga", "Ga", "Ga", "Ga", "Ga", "P", "P", "P", "P", "P", "In", "In", "In", "In", "In", "P", "P", "P", "P", "P", "Ga", "Ga", "Ga", "Ga", "Ga", "P", "P", "P", "P", "P", "In", "In", "In", "In", "In", "Se", "Se", "Se", "Se", "Cu", "Cu", "Cu", "Se", "Se", "Cu", "Cu", "Se", "Cu", "Se", "Cu", "Cu", "Cu", "Cu", "Cu", "Cu", "Cu", "Cu", "Cu", "Se", "Se", "Se", "Se", "Se", "Se", "Se", "Se", "Cu", "Cu", "Cu", "Cu", "Cu", "Cu", "Cu", "Cu", "Cu", "Cu", "Cu", "Cu", "Se", "Se", "Se", "Se", "Se", "Se", "Se", "Se", "Cu", "Cu", "Cu", "Cu"], "cartesian_positions_angstrom": [[-0.288, 3.035, -15.296], [-4.287, 5.055, -15.264], [1.779, 6.986, -15.217], [-2.222, 9.045, -15.163], [-0.465, 5.555, -14.674], [-6.501, 3.555, -14.62], [-0.239, 7.883, -14.181], [-6.429, 5.862, -14.123], [-4.215, 9.997, -14.001], [-2.505, 6.772, -13.919], [-2.304, 4.239, -13.884], [-4.32, 5.344, -12.825], [-7.825, 3.965, -12.541], [-4.205, 8.038, -12.381], [2.094, 8.337, -11.494], [-2.11, 7.572, -11.468], [1.646, 4.119, -11.448], [-5.728, 3.989, -11.356], [-1.948, 2.476, -9.92], [1.973, 6.223, -9.892], [-2.026, 5.367, -9.891], [-1.948, 9.797, -9.839], [-6.014, 6.115, -9.764], [-4.004, 10.004, -8.37], [-0.036, 6.02, -8.353], [-3.936, 1.967, -8.335], [-3.964, 5.992, -8.312], [-0.03, 2.025, -8.283], [-4.052, 3.988, -7.021], [-3.979, 8.001, -7.032], [0.001, 0.002, -7.033], [0.044, 4.032, -7.009], [0.002, 7.988, -7.025], [-6.025, 3.997, -5.701], [2.033, 4.007, -5.704], [2.005, 7.993, -5.716], [-2.005, 4.004, -5.729], [-1.994, 8.013, -5.71], [-2.001, 10.005, -4.164], [-6.003, 6.003, -4.164], [2.001, 6.003, -4.164], [-2.001, 2.001, -4.164], [-2.001, 6.003, -4.164], [0.0, 10.005, -2.616], [-4.002, 6.003, -2.616], [-4.002, 10.005, -2.616], [0.0, 2.001, -2.616], [0.0, 6.003, -2.616], [-4.002, 4.002, -1.308], [-4.002, 8.004, -1.308], [0.0, 0.0, -1.308], [0.0, 4.002, -1.308], [0.0, 8.004, -1.308], [-6.003, 4.002, 0.0], [2.001, 4.002, 0.0], [2.001, 8.004, 0.0], [-2.001, 4.002, 0.0], [-2.001, 8.004, 0.0], [-2.001, 10.005, 1.549], [-6.003, 6.003, 1.549], [2.001, 6.003, 1.549], [-2.001, 2.001, 1.549], [-2.001, 6.003, 1.549], [0.0, 10.005, 3.098], [-4.002, 6.003, 3.098], [-4.002, 10.005, 3.098], [0.0, 2.001, 3.098], [0.0, 6.003, 3.098], [-4.002, 4.002, 4.406], [-4.002, 8.004, 4.406], [0.0, 0.0, 4.406], [0.0, 4.002, 4.406], [0.0, 8.004, 4.406], [-6.002, 4.001, 5.704], [2.001, 3.998, 5.72], [1.999, 7.993, 5.714], [-1.998, 4.01, 5.718], [-2.0, 7.998, 5.721], [-1.992, 1.997, 7.246], [-1.998, 10.012, 7.249], [-5.996, 5.989, 7.258], [1.982, 5.996, 7.272], [-1.995, 6.004, 7.284], [-3.998, 10.009, 8.799], [-3.991, 2.026, 8.794], [0.004, 1.962, 8.806], [-4.011, 5.992, 8.83], [-0.002, 5.99, 8.855], [-4.015, 8.018, 10.099], [0.004, 8.054, 10.105], [0.001, 3.933, 10.127], [-4.01, 11.982, 10.134], [-3.973, 3.994, 10.144], [-2.014, 7.959, 11.382], [2.002, 4.058, 11.425], [1.989, 7.994, 11.445], [-5.991, 3.975, 11.437], [-1.975, 3.978, 11.483], [-5.792, 6.028, 12.885], [-2.123, 9.937, 12.922], [-1.978, 1.959, 13.045], [-1.599, 6.012, 12.994], [1.446, 6.022, 12.998], [-3.756, 5.72, 14.493], [-4.283, 10.105, 14.47], [0.203, 2.373, 14.555], [-0.137, 9.454, 14.633], [-0.099, 7.074, 15.003], [-3.957, 7.924, 15.177], [-7.669, 4.18, 15.405], [0.182, 5.548, 16.808], [-5.888, 3.802, 17.088], [-0.334, 9.756, 17.085], [0.621, 2.056, 17.124], [-1.829, 1.557, 17.284], [1.311, 7.38, 17.902], [-3.487, 7.632, 17.458], [-1.167, 7.265, 17.702], [-4.188, 11.799, 17.837], [-4.883, 5.757, 18.25], [-0.984, 3.841, 18.257], [-2.806, 9.776, 18.4], [0.858, 5.323, 19.312], [-5.048, 3.341, 19.412], [-2.77, 2.209, 19.43], [-4.777, 8.114, 19.445], [-0.811, 8.86, 19.522], [1.126, 2.898, 19.345], [2.984, 6.493, 19.596], [-2.976, 4.621, 19.42], [-0.099, 5.823, 21.504], [-6.103, 3.839, 21.53], [-1.79, 1.667, 21.518], [-3.784, 7.653, 21.565], [-1.386, 7.88, 21.691], [0.642, 1.925, 21.54], [3.471, 7.613, 21.652], [-2.54, 5.544, 21.58], [1.027, 7.746, 22.68], [-4.953, 5.738, 22.652], [-2.928, 9.758, 22.687], [-0.93, 3.756, 22.635], [0.847, 5.368, 23.755], [-5.101, 3.348, 23.736], [-2.793, 2.168, 23.675], [-4.817, 8.178, 23.7], [-0.872, 8.915, 23.857], [1.117, 2.917, 23.763], [2.968, 6.588, 23.797], [-3.0, 4.587, 23.768], [-0.065, 5.804, 25.947], [-6.079, 3.842, 25.887], [-1.745, 1.602, 25.761], [-3.746, 7.643, 25.782], [-1.314, 7.946, 26.084], [0.661, 1.903, 25.912], [3.512, 7.539, 25.927], [-2.473, 5.587, 25.896]]}}, {"contact_face": "(001)", "contact_strains_percent": [0.0, 0.0], "area_angstrom2": 80.1, "formula": "Cu41Ga20In27P40Se31", "electron_barrier_eV": 0.98, "hole_barrier_eV": 0.75, "interface_energy_J_per_m2": 0.25, "rough_electron_barriers_at_the_semiconductors_upper_and_lower_faces_from_the_field_in_its_middle_eV": [1.25, 0.72], "k_mesh": [4, 4, 1], "largest_force_eV_per_angstrom": 0.078, "relaxation_settled": true, "thickest_mixed_layer_angstrom": 4.0, "contact_atoms": 72, "contact_atoms_over_3.6_angstrom_from_the_semiconductors": 49, "structure_from_the_learned_potential": {"lattice_angstrom": [[4.002, 8.004, 0.0], [-8.004, 4.002, 0.0], [-4.329, 0.949, 41.994]], "species": ["Cu", "Cu", "Cu", "In", "Cu", "Cu", "Se", "Se", "Cu", "Se", "Se", "Cu", "Cu", "Cu", "Cu", "Cu", "Se", "Se", "Se", "Se", "In", "In", "In", "In", "In", "P", "P", "P", "P", "P", "Ga", "Ga", "Ga", "Ga", "Ga", "P", "P", "P", "P", "P", "In", "In", "In", "In", "In", "P", "P", "P", "P", "P", "Ga", "Ga", "Ga", "Ga", "Ga", "P", "P", "P", "P", "P", "In", "In", "In", "In", "In", "P", "P", "P", "P", "P", "Ga", "Ga", "Ga", "Ga", "Ga", "P", "P", "P", "P", "P", "In", "In", "In", "In", "In", "P", "P", "P", "P", "P", "Ga", "Ga", "Ga", "Ga", "Ga", "P", "P", "P", "P", "P", "In", "In", "In", "In", "In", "Se", "Se", "Se", "Cu", "Cu", "In", "Se", "Se", "Cu", "Cu", "Cu", "Se", "Se", "Cu", "Cu", "Cu", "Cu", "Cu", "Cu", "Cu", "Cu", "Cu", "Se", "Se", "Se", "Se", "Se", "Se", "Se", "Se", "Cu", "Cu", "Cu", "Cu", "Cu", "Cu", "Cu", "Cu", "Cu", "Cu", "Cu", "Cu", "Se", "Se", "Se", "Se", "Se", "Se", "Se", "Se", "Cu", "Cu", "Cu", "Cu"], "cartesian_positions_angstrom": [[3.158, 7.83, -17.192], [1.155, 3.86, -15.476], [-2.949, 5.93, -15.416], [-2.074, 2.693, -15.247], [-3.449, 9.837, -14.359], [-4.532, 7.702, -14.334], [2.142, 5.836, -14.11], [-3.895, 4.061, -14.035], [-6.327, 4.035, -14.041], [-1.955, 7.893, -14.014], [0.084, 1.952, -13.987], [-2.458, 5.733, -12.944], [0.886, 3.989, -12.988], [3.467, 7.6, -12.831], [-3.24, 7.926, -11.857], [-0.86, 7.942, -11.798], [-6.461, 3.753, -11.513], [-1.266, 4.262, -11.462], [1.504, 8.064, -11.464], [-5.505, 7.901, -11.256], [-2.026, 9.594, -9.985], [-2.049, 2.19, -9.924], [-1.975, 6.346, -9.915], [-6.015, 5.766, -9.809], [1.993, 6.058, -9.747], [-4.055, 2.049, -8.383], [-0.048, 1.999, -8.355], [-3.965, 5.949, -8.347], [-3.945, 10.002, -8.324], [-0.039, 6.042, -8.278], [-3.993, 3.993, -7.016], [-4.027, 7.99, -7.035], [0.014, -0.0, -7.02], [-0.013, 4.007, -7.022], [0.032, 8.053, -7.019], [-5.994, 4.011, -5.714], [1.991, 3.994, -5.721], [2.02, 8.009, -5.711], [-2.001, 3.99, -5.707], [-2.001, 8.009, -5.735], [-2.001, 10.005, -4.164], [-6.003, 6.003, -4.164], [2.001, 6.003, -4.164], [-2.001, 2.001, -4.164], [-2.001, 6.003, -4.164], [0.0, 10.005, -2.616], [-4.002, 6.003, -2.616], [-4.002, 10.005, -2.616], [0.0, 2.001, -2.616], [0.0, 6.003, -2.616], [-4.002, 4.002, -1.308], [-4.002, 8.004, -1.308], [0.0, 0.0, -1.308], [0.0, 4.002, -1.308], [0.0, 8.004, -1.308], [-6.003, 4.002, 0.0], [2.001, 4.002, 0.0], [2.001, 8.004, 0.0], [-2.001, 4.002, 0.0], [-2.001, 8.004, 0.0], [-2.001, 10.005, 1.549], [-6.003, 6.003, 1.549], [2.001, 6.003, 1.549], [-2.001, 2.001, 1.549], [-2.001, 6.003, 1.549], [0.0, 10.005, 3.098], [-4.002, 6.003, 3.098], [-4.002, 10.005, 3.098], [0.0, 2.001, 3.098], [0.0, 6.003, 3.098], [-4.002, 4.002, 4.406], [-4.002, 8.004, 4.406], [0.0, 0.0, 4.406], [0.0, 4.002, 4.406], [0.0, 8.004, 4.406], [-6.002, 3.999, 5.713], [2.0, 3.996, 5.712], [2.001, 8.0, 5.708], [-2.002, 3.982, 5.698], [-1.998, 8.011, 5.708], [-1.992, 5.991, 7.233], [-2.023, 1.992, 7.274], [2.007, 6.0, 7.267], [-6.011, 5.999, 7.281], [-1.995, 10.009, 7.281], [-3.973, 5.962, 8.779], [-0.025, 2.042, 8.814], [-0.01, 5.993, 8.799], [-4.003, 10.017, 8.811], [-0.004, 9.954, 8.849], [-3.976, 7.969, 10.067], [-0.022, 0.049, 10.108], [-3.982, 3.97, 10.126], [0.015, 4.04, 10.163], [-0.034, 7.931, 10.178], [-6.013, 4.054, 11.356], [-5.932, 8.009, 11.379], [1.97, 7.942, 11.459], [-1.984, 4.052, 11.491], [-2.044, 7.964, 11.493], [-2.356, 10.081, 12.898], [-2.068, 1.98, 12.943], [2.666, 5.962, 12.938], [-5.711, 6.034, 12.99], [-2.598, 6.008, 13.085], [-4.169, 2.541, 14.497], [-0.028, 1.324, 14.529], [1.368, 4.686, 14.794], [-3.838, 11.041, 14.894], [-4.253, 4.896, 14.848], [-0.813, 6.045, 15.354], [-3.306, 9.672, 16.717], [-5.13, 5.96, 16.767], [-5.504, 8.448, 16.861], [-0.988, 1.257, 16.764], [-3.428, 2.329, 16.855], [0.791, 7.876, 16.762], [-1.413, 3.763, 16.876], [-3.259, 7.342, 17.264], [-3.296, 4.841, 17.979], [2.772, 6.814, 17.865], [-1.212, 8.808, 17.944], [0.702, 2.846, 17.994], [0.414, 6.97, 19.011], [-5.689, 4.976, 18.974], [-2.84, 10.663, 18.936], [-0.836, 4.676, 19.06], [-0.128, 0.751, 19.008], [-2.022, 6.787, 19.198], [1.618, 4.854, 19.105], [-4.418, 2.879, 19.072], [0.855, 7.961, 21.154], [-5.174, 5.958, 21.131], [-3.346, 9.682, 21.091], [-1.326, 3.666, 21.163], [-1.07, 1.238, 21.216], [-3.112, 7.268, 21.275], [-5.422, 8.396, 21.274], [-3.402, 2.379, 21.203], [0.757, 2.816, 22.305], [-1.241, 8.827, 22.205], [2.749, 6.819, 22.304], [-3.259, 4.806, 22.22], [0.345, 6.989, 23.364], [-5.662, 4.97, 23.298], [-2.841, 10.64, 23.259], [-0.817, 4.688, 23.302], [-0.096, 0.742, 23.434], [-2.119, 6.744, 23.444], [1.613, 4.892, 23.474], [-4.373, 2.88, 23.431], [0.914, 7.915, 25.649], [-5.202, 5.826, 25.525], [-3.374, 9.634, 25.411], [-1.297, 3.697, 25.436], [-1.067, 1.262, 25.602], [-2.991, 7.191, 25.669], [-5.404, 8.283, 25.6], [-3.387, 2.393, 25.667]]}, "structure_relaxed_in_r2scan": {"lattice_angstrom": [[4.002, 8.004, 0.0], [-8.004, 4.002, 0.0], [-4.326, 0.954, 42.026]], "species": ["Cu", "Cu", "Cu", "In", "Cu", "Cu", "Se", "Se", "Cu", "Se", "Se", "Cu", "Cu", "Cu", "Cu", "Cu", "Se", "Se", "Se", "Se", "In", "In", "In", "In", "In", "P", "P", "P", "P", "P", "Ga", "Ga", "Ga", "Ga", "Ga", "P", "P", "P", "P", "P", "In", "In", "In", "In", "In", "P", "P", "P", "P", "P", "Ga", "Ga", "Ga", "Ga", "Ga", "P", "P", "P", "P", "P", "In", "In", "In", "In", "In", "P", "P", "P", "P", "P", "Ga", "Ga", "Ga", "Ga", "Ga", "P", "P", "P", "P", "P", "In", "In", "In", "In", "In", "P", "P", "P", "P", "P", "Ga", "Ga", "Ga", "Ga", "Ga", "P", "P", "P", "P", "P", "In", "In", "In", "In", "In", "Se", "Se", "Se", "Cu", "Cu", "In", "Se", "Se", "Cu", "Cu", "Cu", "Se", "Se", "Cu", "Cu", "Cu", "Cu", "Cu", "Cu", "Cu", "Cu", "Cu", "Se", "Se", "Se", "Se", "Se", "Se", "Se", "Se", "Cu", "Cu", "Cu", "Cu", "Cu", "Cu", "Cu", "Cu", "Cu", "Cu", "Cu", "Cu", "Se", "Se", "Se", "Se", "Se", "Se", "Se", "Se", "Cu", "Cu", "Cu", "Cu"], "cartesian_positions_angstrom": [[3.161, 7.797, -17.182], [1.126, 3.844, -15.521], [-2.982, 5.949, -15.396], [-2.084, 2.694, -15.272], [-3.456, 9.865, -14.349], [-4.571, 7.752, -14.456], [2.138, 5.854, -14.122], [-3.89, 4.073, -14.033], [-6.331, 4.054, -14.083], [-1.993, 7.907, -13.996], [0.086, 1.961, -13.995], [-2.398, 5.731, -12.931], [0.931, 3.985, -13.026], [3.482, 7.581, -12.815], [-3.235, 7.932, -11.846], [-0.859, 7.915, -11.805], [-6.432, 3.742, -11.527], [-1.249, 4.26, -11.443], [1.507, 8.052, -11.46], [-5.503, 7.883, -11.26], [-2.03, 9.596, -9.99], [-2.047, 2.166, -9.926], [-1.977, 6.337, -9.912], [-6.022, 5.751, -9.821], [1.989, 6.04, -9.761], [-4.057, 2.044, -8.385], [-0.047, 1.998, -8.354], [-3.97, 5.951, -8.35], [-3.951, 9.998, -8.326], [-0.036, 6.039, -8.279], [-3.993, 3.992, -7.016], [-4.037, 7.989, -7.035], [0.014, -0.004, -7.021], [-0.018, 4.004, -7.021], [0.036, 8.05, -7.018], [-5.995, 4.013, -5.718], [1.984, 3.996, -5.722], [2.022, 8.009, -5.712], [-2.004, 3.99, -5.711], [-2.004, 8.009, -5.74], [-2.001, 10.005, -4.164], [-6.003, 6.003, -4.164], [2.001, 6.003, -4.164], [-2.001, 2.001, -4.164], [-2.001, 6.003, -4.164], [0.0, 10.005, -2.616], [-4.002, 6.003, -2.616], [-4.002, 10.005, -2.616], [0.0, 2.001, -2.616], [0.0, 6.003, -2.616], [-4.002, 4.002, -1.308], [-4.002, 8.004, -1.308], [0.0, 0.0, -1.308], [0.0, 4.002, -1.308], [0.0, 8.004, -1.308], [-6.003, 4.002, 0.0], [2.001, 4.002, 0.0], [2.001, 8.004, 0.0], [-2.001, 4.002, 0.0], [-2.001, 8.004, 0.0], [-2.001, 10.005, 1.549], [-6.003, 6.003, 1.549], [2.001, 6.003, 1.549], [-2.001, 2.001, 1.549], [-2.001, 6.003, 1.549], [0.0, 10.005, 3.098], [-4.002, 6.003, 3.098], [-4.002, 10.005, 3.098], [0.0, 2.001, 3.098], [0.0, 6.003, 3.098], [-4.002, 4.002, 4.406], [-4.002, 8.004, 4.406], [0.0, 0.0, 4.406], [0.0, 4.002, 4.406], [0.0, 8.004, 4.406], [-6.003, 4.003, 5.713], [2.002, 3.995, 5.713], [2.0, 8.003, 5.71], [-2.003, 3.984, 5.698], [-1.999, 8.013, 5.709], [-1.991, 5.99, 7.231], [-2.023, 1.995, 7.274], [2.009, 6.0, 7.265], [-6.009, 6.0, 7.281], [-1.996, 10.012, 7.282], [-3.97, 5.957, 8.78], [-0.025, 2.044, 8.815], [-0.007, 5.99, 8.796], [-4.004, 10.023, 8.816], [-0.005, 9.958, 8.852], [-3.975, 7.967, 10.055], [-0.027, 0.054, 10.114], [-3.981, 3.97, 10.137], [0.005, 4.04, 10.155], [-0.032, 7.932, 10.16], [-6.014, 4.07, 11.37], [-5.939, 8.001, 11.364], [1.957, 7.957, 11.46], [-1.98, 4.06, 11.501], [-2.038, 7.961, 11.474], [-2.345, 10.064, 12.878], [-2.062, 1.988, 12.959], [2.654, 5.954, 12.898], [-5.752, 6.059, 13.016], [-2.611, 6.039, 13.077], [-4.178, 2.542, 14.501], [-0.04, 1.303, 14.552], [1.387, 4.707, 14.812], [-3.85, 10.978, 14.816], [-4.246, 4.919, 14.816], [-0.806, 6.059, 15.34], [-3.291, 9.686, 16.725], [-5.123, 5.957, 16.776], [-5.476, 8.455, 16.882], [-1.016, 1.268, 16.78], [-3.434, 2.35, 16.858], [0.793, 7.898, 16.799], [-1.4, 3.759, 16.895], [-3.237, 7.338, 17.264], [-3.302, 4.837, 17.935], [2.779, 6.816, 17.848], [-1.244, 8.817, 17.923], [0.728, 2.847, 17.95], [0.421, 6.968, 19.027], [-5.683, 4.976, 18.982], [-2.843, 10.661, 18.962], [-0.83, 4.689, 19.059], [-0.116, 0.752, 19.005], [-2.006, 6.789, 19.218], [1.616, 4.851, 19.112], [-4.435, 2.878, 19.077], [0.858, 7.961, 21.163], [-5.171, 5.973, 21.134], [-3.361, 9.688, 21.101], [-1.331, 3.662, 21.148], [-1.064, 1.242, 21.212], [-3.113, 7.272, 21.266], [-5.429, 8.401, 21.28], [-3.394, 2.372, 21.186], [0.753, 2.815, 22.316], [-1.246, 8.827, 22.241], [2.75, 6.822, 22.32], [-3.26, 4.799, 22.241], [0.317, 6.982, 23.364], [-5.657, 4.971, 23.29], [-2.821, 10.653, 23.252], [-0.819, 4.677, 23.274], [-0.097, 0.741, 23.429], [-2.126, 6.742, 23.452], [1.605, 4.898, 23.477], [-4.366, 2.876, 23.432], [0.93, 7.898, 25.655], [-5.209, 5.843, 25.52], [-3.373, 9.634, 25.402], [-1.31, 3.674, 25.414], [-1.062, 1.256, 25.604], [-3.003, 7.192, 25.683], [-5.417, 8.284, 25.613], [-3.398, 2.375, 25.665]]}}, {"contact_face": "(110)", "contact_strains_percent": [3.4, 0.0], "area_angstrom2": 80.1, "formula": "Cu30Ga20In25P40Se24", "electron_barrier_eV": 0.97, "hole_barrier_eV": 0.76, "interface_energy_J_per_m2": 0.27, "rough_electron_barriers_at_the_semiconductors_upper_and_lower_faces_from_the_field_in_its_middle_eV": [1.1, 0.84], "k_mesh": [4, 4, 1], "largest_force_eV_per_angstrom": 0.046, "relaxation_settled": true, "thickest_mixed_layer_angstrom": 0.0, "contact_atoms": 54, "contact_atoms_over_3.6_angstrom_from_the_semiconductors": 42, "structure_from_the_learned_potential": {"lattice_angstrom": [[4.002, 8.004, 0.0], [-8.004, 4.002, 0.0], [5.009, 1.208, 37.843]], "species": ["Cu", "Cu", "Cu", "Se", "Se", "Se", "Cu", "Cu", "Cu", "Cu", "Se", "Cu", "Cu", "Cu", "Cu", "Se", "Se", "Se", "Se", "In", "In", "In", "In", "In", "P", "P", "P", "P", "P", "Ga", "Ga", "Ga", "Ga", "Ga", "P", "P", "P", "P", "P", "In", "In", "In", "In", "In", "P", "P", "P", "P", "P", "Ga", "Ga", "Ga", "Ga", "Ga", "P", "P", "P", "P", "P", "In", "In", "In", "In", "In", "P", "P", "P", "P", "P", "Ga", "Ga", "Ga", "Ga", "Ga", "P", "P", "P", "P", "P", "In", "In", "In", "In", "In", "P", "P", "P", "P", "P", "Ga", "Ga", "Ga", "Ga", "Ga", "P", "P", "P", "P", "P", "In", "In", "In", "In", "In", "Se", "Se", "Se", "Se", "Cu", "Cu", "Cu", "Se", "Se", "Cu", "Se", "Cu", "Se", "Cu", "Cu", "Cu", "Cu", "Se", "Se", "Cu", "Cu", "Cu", "Cu", "Se", "Se", "Cu", "Cu", "Cu", "Cu", "Se", "Se", "Se", "Se", "Cu", "Cu"], "cartesian_positions_angstrom": [[1.506, 8.018, -16.262], [1.125, 5.76, -15.059], [-0.922, 1.751, -14.983], [-1.895, 9.819, -14.242], [-3.908, 5.868, -14.135], [0.105, 3.766, -14.154], [0.57, 9.59, -14.157], [-7.411, 3.794, -14.12], [-5.42, 7.836, -14.063], [-2.327, 3.945, -13.882], [2.125, 7.717, -13.8], [-2.921, 7.839, -13.28], [-4.822, 3.792, -13.252], [0.887, 8.055, -11.81], [0.12, 3.986, -11.764], [-6.425, 4.07, -11.509], [-5.592, 8.25, -11.468], [-2.166, 3.784, -11.373], [-1.492, 7.927, -11.381], [1.997, 6.48, -9.961], [-2.017, 1.521, -9.9], [-6.014, 6.108, -9.902], [-1.982, 10.065, -9.833], [-1.94, 5.904, -9.754], [-4.037, 10.038, -8.366], [-0.023, 2.008, -8.359], [-4.019, 6.008, -8.345], [-3.974, 2.01, -8.311], [0.086, 5.981, -8.296], [-3.993, 4.003, -7.016], [-4.022, 8.031, -7.048], [0.038, 0.009, -7.028], [0.006, 3.987, -7.016], [-0.026, 8.008, -7.006], [-5.986, 4.003, -5.704], [2.005, 3.992, -5.712], [2.012, 8.008, -5.727], [-1.994, 4.007, -5.712], [-2.028, 8.004, -5.716], [-2.001, 10.005, -4.164], [-6.003, 6.003, -4.164], [2.001, 6.003, -4.164], [-2.001, 2.001, -4.164], [-2.001, 6.003, -4.164], [0.0, 10.005, -2.616], [-4.002, 6.003, -2.616], [-4.002, 10.005, -2.616], [0.0, 2.001, -2.616], [0.0, 6.003, -2.616], [-4.002, 4.002, -1.308], [-4.002, 8.004, -1.308], [0.0, 0.0, -1.308], [0.0, 4.002, -1.308], [0.0, 8.004, -1.308], [-6.003, 4.002, 0.0], [2.001, 4.002, 0.0], [2.001, 8.004, 0.0], [-2.001, 4.002, 0.0], [-2.001, 8.004, 0.0], [-2.001, 10.005, 1.549], [-6.003, 6.003, 1.549], [2.001, 6.003, 1.549], [-2.001, 2.001, 1.549], [-2.001, 6.003, 1.549], [0.0, 10.005, 3.098], [-4.002, 6.003, 3.098], [-4.002, 10.005, 3.098], [0.0, 2.001, 3.098], [0.0, 6.003, 3.098], [-4.002, 4.002, 4.406], [-4.002, 8.004, 4.406], [0.0, 0.0, 4.406], [0.0, 4.002, 4.406], [0.0, 8.004, 4.406], [-6.003, 3.993, 5.708], [2.002, 4.001, 5.697], [1.999, 8.008, 5.715], [-2.0, 3.989, 5.711], [-2.0, 7.998, 5.71], [-6.004, 6.007, 7.248], [1.994, 5.997, 7.257], [-2.003, 5.993, 7.261], [-1.997, 9.997, 7.271], [-2.008, 2.0, 7.29], [-4.013, 10.005, 8.801], [-4.01, 6.003, 8.797], [-0.003, 5.969, 8.808], [0.02, 1.993, 8.814], [-0.011, 10.002, 8.836], [-4.0, 8.004, 10.104], [-7.972, 3.993, 10.126], [0.016, 7.958, 10.118], [-4.031, 4.032, 10.141], [-0.02, 3.98, 10.148], [-1.999, 8.033, 11.391], [2.043, 8.066, 11.4], [-5.999, 7.976, 11.434], [-2.041, 3.95, 11.444], [-6.01, 3.943, 11.492], [2.224, 6.038, 12.863], [-2.092, 6.016, 12.884], [-6.189, 5.985, 13.003], [-1.486, 9.93, 13.052], [-2.42, 1.988, 13.067], [0.101, 6.383, 14.392], [-3.725, 9.986, 14.55], [-4.093, 5.658, 14.555], [-0.288, 2.271, 14.61], [0.073, 8.715, 14.949], [-4.243, 7.848, 15.299], [-0.12, 4.36, 15.812], [0.08, 9.932, 16.949], [2.007, 3.938, 17.058], [-4.129, 9.626, 17.122], [-1.832, 5.707, 17.104], [-6.292, 5.563, 17.511], [3.973, 8.041, 17.263], [-1.978, 3.304, 17.204], [-0.22, 7.523, 17.254], [0.171, 5.032, 18.316], [1.992, 8.95, 18.17], [-2.904, 8.941, 19.084], [-4.801, 4.964, 19.282], [1.61, 3.125, 19.413], [3.675, 7.022, 19.42], [-2.347, 5.043, 19.356], [-0.456, 9.026, 19.312], [1.111, 6.983, 19.47], [-0.89, 2.941, 19.447], [-3.897, 7.086, 20.293], [-1.888, 10.918, 20.236], [-0.041, 7.6, 21.546], [-2.031, 3.635, 21.489], [-1.974, 6.14, 21.552], [-3.924, 2.086, 21.551], [-5.8, 8.102, 21.589], [-7.749, 3.966, 21.585], [2.29, 6.562, 21.647], [0.234, 2.384, 21.521]]}, "structure_relaxed_in_r2scan": {"lattice_angstrom": [[4.002, 8.004, 0.0], [-8.004, 4.002, 0.0], [5.021, 1.224, 37.883]], "species": ["Cu", "Cu", "Cu", "Se", "Se", "Se", "Cu", "Cu", "Cu", "Cu", "Se", "Cu", "Cu", "Cu", "Cu", "Se", "Se", "Se", "Se", "In", "In", "In", "In", "In", "P", "P", "P", "P", "P", "Ga", "Ga", "Ga", "Ga", "Ga", "P", "P", "P", "P", "P", "In", "In", "In", "In", "In", "P", "P", "P", "P", "P", "Ga", "Ga", "Ga", "Ga", "Ga", "P", "P", "P", "P", "P", "In", "In", "In", "In", "In", "P", "P", "P", "P", "P", "Ga", "Ga", "Ga", "Ga", "Ga", "P", "P", "P", "P", "P", "In", "In", "In", "In", "In", "P", "P", "P", "P", "P", "Ga", "Ga", "Ga", "Ga", "Ga", "P", "P", "P", "P", "P", "In", "In", "In", "In", "In", "Se", "Se", "Se", "Se", "Cu", "Cu", "Cu", "Se", "Se", "Cu", "Se", "Cu", "Se", "Cu", "Cu", "Cu", "Cu", "Se", "Se", "Cu", "Cu", "Cu", "Cu", "Se", "Se", "Cu", "Cu", "Cu", "Cu", "Se", "Se", "Se", "Se", "Cu", "Cu"], "cartesian_positions_angstrom": [[1.477, 8.056, -16.251], [1.134, 5.783, -15.049], [-0.93, 1.786, -14.999], [-1.917, 9.809, -14.274], [-3.903, 5.85, -14.163], [0.114, 3.781, -14.189], [0.577, 9.644, -14.213], [-7.437, 3.772, -14.159], [-5.404, 7.829, -14.092], [-2.294, 3.949, -13.827], [2.112, 7.728, -13.815], [-2.888, 7.815, -13.325], [-4.824, 3.774, -13.278], [0.882, 8.037, -11.82], [0.096, 3.975, -11.811], [-6.431, 4.074, -11.528], [-5.613, 8.275, -11.47], [-2.178, 3.747, -11.344], [-1.491, 7.897, -11.393], [2.006, 6.464, -9.941], [-2.017, 1.511, -9.871], [-6.021, 6.117, -9.923], [-1.985, 10.056, -9.869], [-1.948, 5.888, -9.758], [-4.022, 10.039, -8.36], [-0.014, 1.996, -8.352], [-4.028, 6.007, -8.35], [-3.991, 2.0, -8.312], [0.079, 5.982, -8.292], [-3.99, 4.0, -7.02], [-4.025, 8.026, -7.048], [0.051, 0.007, -7.019], [0.007, 3.982, -7.015], [-0.038, 8.002, -7.0], [-5.978, 4.004, -5.704], [2.003, 3.993, -5.715], [2.011, 8.008, -5.73], [-1.995, 4.008, -5.717], [-2.035, 8.004, -5.715], [-2.001, 10.005, -4.164], [-6.003, 6.003, -4.164], [2.001, 6.003, -4.164], [-2.001, 2.001, -4.164], [-2.001, 6.003, -4.164], [0.0, 10.005, -2.616], [-4.002, 6.003, -2.616], [-4.002, 10.005, -2.616], [0.0, 2.001, -2.616], [0.0, 6.003, -2.616], [-4.002, 4.002, -1.308], [-4.002, 8.004, -1.308], [0.0, 0.0, -1.308], [0.0, 4.002, -1.308], [0.0, 8.004, -1.308], [-6.003, 4.002, 0.0], [2.001, 4.002, 0.0], [2.001, 8.004, 0.0], [-2.001, 4.002, 0.0], [-2.001, 8.004, 0.0], [-2.001, 10.005, 1.549], [-6.003, 6.003, 1.549], [2.001, 6.003, 1.549], [-2.001, 2.001, 1.549], [-2.001, 6.003, 1.549], [0.0, 10.005, 3.098], [-4.002, 6.003, 3.098], [-4.002, 10.005, 3.098], [0.0, 2.001, 3.098], [0.0, 6.003, 3.098], [-4.002, 4.002, 4.406], [-4.002, 8.004, 4.406], [0.0, 0.0, 4.406], [0.0, 4.002, 4.406], [0.0, 8.004, 4.406], [-6.002, 3.994, 5.711], [2.002, 4.004, 5.698], [1.998, 8.009, 5.716], [-2.001, 3.99, 5.713], [-2.0, 8.0, 5.71], [-6.003, 6.008, 7.244], [1.997, 5.997, 7.253], [-2.002, 5.994, 7.256], [-1.993, 9.996, 7.271], [-2.006, 1.998, 7.288], [-4.012, 10.004, 8.799], [-4.009, 6.012, 8.792], [-0.002, 5.966, 8.803], [0.024, 1.993, 8.811], [-0.007, 10.002, 8.84], [-4.004, 8.006, 10.1], [-7.97, 3.992, 10.116], [0.015, 7.953, 10.11], [-4.034, 4.04, 10.127], [-0.016, 3.979, 10.136], [-2.002, 8.024, 11.391], [2.044, 8.061, 11.394], [-6.0, 7.972, 11.429], [-2.042, 3.956, 11.423], [-6.011, 3.953, 11.486], [2.215, 6.03, 12.861], [-2.084, 6.006, 12.891], [-6.197, 5.991, 13.01], [-1.478, 9.936, 13.023], [-2.401, 1.997, 13.04], [0.111, 6.375, 14.396], [-3.714, 9.99, 14.552], [-4.096, 5.651, 14.56], [-0.305, 2.268, 14.614], [0.081, 8.724, 14.921], [-4.234, 7.851, 15.269], [-0.113, 4.359, 15.82], [0.076, 9.925, 16.958], [2.013, 3.89, 17.055], [-4.103, 9.643, 17.087], [-1.805, 5.719, 17.13], [-6.308, 5.531, 17.558], [3.946, 8.047, 17.273], [-2.007, 3.31, 17.18], [-0.228, 7.538, 17.23], [0.202, 5.044, 18.31], [1.966, 8.954, 18.198], [-2.936, 8.959, 19.098], [-4.806, 4.956, 19.328], [1.632, 3.14, 19.419], [3.641, 7.001, 19.423], [-2.346, 5.038, 19.378], [-0.455, 9.03, 19.312], [1.127, 6.964, 19.505], [-0.894, 2.966, 19.436], [-3.874, 7.075, 20.294], [-1.902, 10.896, 20.264], [-0.028, 7.622, 21.554], [-2.046, 3.674, 21.504], [-1.973, 6.169, 21.566], [-3.932, 2.096, 21.545], [-5.81, 8.11, 21.574], [-7.744, 3.99, 21.561], [2.325, 6.557, 21.67], [0.206, 2.394, 21.516]]}}], "notes_on_the_results": {"notes": ["in 1 of its 3 cells the two crystals have mixed, so the interface isn't abrupt: the barrier there is that of the mixed layer found, and not of the contact's own crystal and face, and the interface energy includes the heat of that reaction, as far as this thin cell and short search let it go", "the search could add or remove atoms at the chemical potentials given, as if from a reservoir, and the interface energy includes what that gained; had the two crystals been their only source, with pure elements left over or the alloy's proportions shifted, the same cells would give 0.54 J/m², or less if those elements reacted in turn", "along (001) this ordered alloy is a stack of pure planes, and the search tried only three of each face's four endings, so which parent compound's layer meets the contact, and a surplus of up to a plane, may come from that limit or from only a slight preference"]}, "run_times": ["structure search with the learned potential PET-MAD, 3 runs (139 to 159 atoms): 515 to 719 s each on 16 vCPUs (AMD EPYC).", "r²SCAN relaxation in our DFT code, 3 runs (139 to 159 atoms): 303 to 368 s each on 16 vCPUs (AMD EPYC, Intel Xeon).", "r²SCAN single point in our DFT code (158 atoms): 843 s on 60 vCPUs (AMD EPYC).", "r²SCAN single point in our DFT code (159 atoms): 270 s on 60 vCPUs (AMD EPYC).", "r²SCAN single point in our DFT code (139 atoms): 291 s on 16 vCPUs (AMD EPYC)."]}